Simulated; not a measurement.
{"formula": "SrAg2As2", "space_group": "I4/mmm", "property": "relaxed structure and formation energy", "method": {"name": "r²SCAN", "program": "dft", "known_error": "On compounds other than oxides and halides in our tests, it missed measured formation enthalpies by 0.06 eV per atom and volumes by 1.6% on average. Its competing phases and elements may have used any of our builds. Put on one zero, their energies agreed within 0.13 meV per atom in nine of ten, but about one magnetic run in fifty ended in another state."}, "notes": ["A learned potential took the relaxation's first steps, and DFT finished it. No distortion of lower symmetry was looked for, except any that an order of spins or orbitals brings, so the crystal may be unstable against one.", "The hull is built from a list of measured and predicted phases of these elements, in the same method. Most of those were relaxed by a learned potential and then loosely by DFT, which in a few left the potential's cell as it was.", "In our tests the cohesive energies of 22 transition metals missed by 0.4 eV per atom on average, and a compound carries its elements' errors in proportion.", "The states at the Fermi level are averaged over about 0.1 eV.", "The formation energy is relative to fcc Sr (ferromagnetic in r²SCAN, unlike the real metal; the moments lower that metal by about 8 meV per Sr atom), fcc Ag and black As (not its usual form).", "Our list of phases has no other structure of this formula, so none was compared."], "values": {"formation_energy_eV_per_atom": -0.528, "energy_above_hull_meV_per_atom": 41, "cohesive_energy_eV_per_atom": 3.18, "band_gap_eV": 0.0, "states_at_fermi_level_per_eV_per_atom": 0.36, "unenhanced_sommerfeld_coefficient_mJ_per_K2_per_mol_of_atoms": 0.85, "density_g_per_cm3": 6.77, "volume_Å3_per_atom": 22.24, "magnetic_order": "none", "dimensions_of_bonding": 3, "is_polar": false, "nearest_neighbours_Å": {"As–As": 2.58, "Ag–As": 2.72, "Sr–As": 3.36}, "neighbours": {"Sr": "8 As at 3.36 Å", "Ag": "4 As at 2.72 Å and 4 Ag at 3.10 Å [AgAs₄ tetrahedron]", "As": "1 As at 2.58 Å, 4 Ag at 2.72 Å and 4 Sr at 3.36 Å"}, "shortest_distances_of_other_pairs_Å": {"Sr–Ag": 3.63}, "lowest_mixture_of_other_formulas": [{"formula": "SrAs3", "space_group": "C2/m", "share_of_atoms": 0.4, "formation_energy_eV_per_atom": -0.731, "structure_is_from": "the Materials Project"}, {"formula": "SrAgAs", "space_group": "P6_3/mmc", "share_of_atoms": 0.3, "formation_energy_eV_per_atom": -0.923, "structure_is_from": "the Materials Project"}, {"formula": "Ag", "share_of_atoms": 0.3}], "energy_above_that_mixture_meV_per_atom": 41}, "structure": {"cell": {"a": 4.382, "c": 11.584}, "sites": [["Sr", "2a", 0, 0, 0], ["Ag", "4d", 0, 0.5, 0.25], ["As", "4e", 0, 0, 0.3888]], "relaxed_in": "r²SCAN", "before_relaxation": {"source": "a calculated one from the Alexandria database", "space_group": "I4/mmm", "cell": {"a": 4.403, "c": 11.735}, "sites": [["Sr", "2a", 0, 0, 0], ["Ag", "4d", 0, 0.5, 0.25], ["As", "4e", 0, 0, 0.3886]]}}, "notes_on_the_results": {"notes": ["Through its 8 As, Sr shares faces with 4 Sr, edges with 4 Sr and 8 Ag, and corners with 16 Ag. Through its 4 As, Ag shares edges with 4 Sr and 4 Ag, and corners with 8 Sr and 4 Ag (Ag–As–Ag 107°).", "The relaxed crystal is itself among the listed phases, one built by analogy with a form of BaAg₂As₂.", "No lower state came from starting with parallel spins."]}, "run_times": {"relaxation_and_ground_state": ["The learned potential PET-MAD, first guess at the structure, which DFT may not use (5 atoms): 12 s on 4 vCPUs (AMD EPYC).", "r²SCAN single point, 5 runs (5 atoms): from 4 s (288 k-points, light settings) to 8 s (864 k-points) on 4 vCPUs (AMD EPYC), summing to 31 s.", "r²SCAN relaxation (5 atoms, 400 k-points, 5 steps): 14 s on 4 vCPUs (AMD EPYC).", "r²SCAN single point with band energies (5 atoms, 400 k-points, bands at 184 k-points): 14 s on 4 vCPUs (AMD EPYC).", "Together these used 4.7 vCPU-minutes."]}}